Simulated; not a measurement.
{"formula": "Ag2SeO3", "space_group": "P2_1/c", "property": "quasiparticle band gap", "method": {"name": "G₀W₀ from r²SCAN with the DFT code's correction for the incomplete basis, without phonons or spin–orbit coupling, but for the values that name the coupling", "program": "The DFT code, with the basis correction from", "known_error": "In our tests on 29 compounds of Ag, G₀W₀ from r²SCAN with the basis correction and the self-energy's diagonal alone missed 16 measured band gaps by 0.2 eV on average (by 7% in the median) and by 0.4 at worst, and was too wide in 4 and too narrow in 12. It lay from 0.27 eV below to 0.70 eV above the 13 measured optical gaps, which excitons can lower, and differed from them by 9% in the median. Spin–orbit coupling was included in those tests."}, "notes": ["For the gap with spin–orbit coupling, each band edge is moved as the coupling moves it in r²SCAN.", "Excitons absorb light below this gap: by some tens of meV in a covalent semiconductor, by up to several tenths of an eV in an oxide, and by 1 to 4 eV where molecular ions or separate groups, such as NO₂⁻ or VO₄³⁻, hold them.", "Coordinates of k are in the reciprocal axes of the conventional cell."], "values": {"band_gap_eV": 3.85, "gap_type": "indirect", "valence_top_at": "near k = (0.47, 0.28, −0.29)", "conduction_bottom_at": "Γ", "least_direct_gap_eV": 3.92, "least_direct_gap_at": "Γ", "numerical_error_eV": 0.25, "quasiparticle_weight_at_valence_top": 0.76, "quasiparticle_weight_at_conduction_bottom": 0.81, "gap_between_the_same_states_in_r²SCAN_eV": 2.21, "gap_between_the_same_states_with_bare_exchange_eV": 11.3, "band_gap_with_spin_orbit_eV": 3.83, "least_direct_gap_with_spin_orbit_eV": 3.89}, "measured": ["Measured: band gap 3.72 eV (powder, diffuse reflectance)."], "structure": {"cell": {"a": 4.821, "b": 10.358, "c": 6.986, "beta": 89.7}, "sites": [["Ag", "4e", 0.2293, 0.0848, 0.1271], ["Ag", "4e", 0.2217, 0.7492, 0.0965], ["Se", "4e", 0.2515, 0.0924, 0.6578], ["O", "4e", 0.1034, 0.6064, 0.8557], ["O", "4e", 0.2739, 0.5347, 0.313], ["O", "4e", 0.3124, 0.2186, 0.812]], "relaxed_in": "r²SCAN", "starting_structure": "a calculated one from the Materials Project"}, "ground_state": {"method": "r²SCAN", "program": "dft", "energy_above_hull_meV_per_atom": 0, "band_gap_eV": 2.21, "magnetic_order": "none"}, "notes_on_the_results": {"notes": ["On 18 k-points, with the screening and the empty bands cut off at 100 eV, G₀W₀'s gap is an unconverged 3.23 eV between the final edge states. Extrapolating the mesh, from 8 and 18 points, changes that by +0.02 eV. The DFT code's own correction for the incomplete basis, taken from two further runs on that finer mesh, one without it and one with it and with the program's own choice of bands and screening cutoff, changes it by +0.60 eV. An edge lies between the mesh's points, where the correction is interpolated. The numerical error is about ±0.25 eV, mostly from the basis. The basis's share of that error isn't measured for this crystal, but is taken as 40% of the correction, and at least 0.25 eV.", "The compact d levels of Ag converge very slowly with the basis in GW, so where they form a band edge, the gap rests on the DFT code's correction for that basis, and may be off by a few tenths of an eV.", "As is usual, this G₀W₀ takes only the self-energy's diagonal, and linearises the quasiparticle equation. The weights Z are from the runs without the basis correction.", "The DFT code gives the quasiparticle levels and their correction for the basis, and our own scripts extrapolate them in k-points and interpolate them onto a denser mesh of k-points."]}, "run_times": {"this_property": ["G₀W₀@r²SCAN quasiparticle energies with their ground state, 2 runs (24 atoms, 936 bands, 100 eV screening cutoff): 24 s (8 k-points) and 45 s (18 k-points) on 16 vCPUs (AMD EPYC).", "r²SCAN single point with band energies, 2 runs (24 atoms, 36 k-points): 20 s (bands at 2 k-points) and 23 s (bands at 10 k-points) on 4 vCPUs (AMD EPYC).", "G₀W₀@r²SCAN quasiparticle energies without the basis correction, with their ground state (24 atoms, 18 k-points, 936 bands, 100 eV screening cutoff): 3.7 min on 4 vCPUs (Intel Xeon).", "G₀W₀@r²SCAN quasiparticle energies with the basis correction, with their ground state (24 atoms, 18 k-points, 631 bands, 101 eV screening cutoff): 8.0 min on 4 vCPUs (Intel Xeon).", "r²SCAN+SOC single point with band energies (24 atoms, 36 k-points, with a search for the band edges over many further k-points): 31 s on 16 vCPUs (AMD EPYC).", "Together these used 76 vCPU-minutes."]}}